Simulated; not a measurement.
{"formula": "KLaAu2Bi2", "space_group": "P-3m1", "property": "relaxed structure and formation energy", "method": {"name": "r²SCAN+rVV10", "program": "our DFT code"}, "notes": ["A learned potential took the relaxation's first steps, and DFT finished it. No distortion of lower symmetry was looked for, except any that an order of spins or orbitals brings, so the crystal may be unstable against one.", "The hull is built from a list of measured and predicted phases of these elements, in the same method. Most of those were relaxed by a learned potential and then loosely by DFT, which in a few left the potential's cell as it was.", "In our tests the cohesive energies of 22 transition metals missed by 0.4 eV per atom on average, and a compound carries its elements' errors in proportion.", "Without spin–orbit coupling, which lowers free atoms of Tl, Pb, Bi and Po, the cohesive energy is too high.", "The states at the Fermi level are averaged over about 0.1 eV.", "Our list of phases has no other structure of this formula, so none was compared."], "structure": {"cell": {"a": 4.783, "c": 9.245}, "sites": [["K", "1a", 0, 0, 0], ["La", "1b", 0, 0, 0.5], ["Au", "2d", "1/3", "2/3", 0.311], ["Bi", "2d", "1/3", "2/3", 0.7434]], "relaxed_in": "r²SCAN+rVV10", "before_relaxation": {"source": "a guess, made by putting other elements into another crystal's structure, and relaxing or resizing it with learned potentials", "space_group": "P-3m1", "cell": {"a": 4.823, "c": 9.356}, "sites": [["K", "1a", 0, 0, 0], ["La", "1b", 0, 0, 0.5], ["Au", "2d", "1/3", "2/3", 0.3145], ["Bi", "2d", "1/3", "2/3", 0.7319]]}}, "values": {"formation_energy_eV_per_atom": -0.695, "energy_above_hull_meV_per_atom": 11, "cohesive_energy_eV_per_atom": 3.67, "band_gap_eV": 0.0, "states_at_fermi_level_per_eV_per_atom": 0.2, "unenhanced_sommerfeld_coefficient_mJ_per_K2_per_mol_of_atoms": 0.46, "density_g_per_cm3": 8.98, "volume_Å3_per_atom": 30.52, "magnetic_order": "none", "formation_energy_with_spin_orbit_eV_per_atom": -0.682, "band_gap_with_spin_orbit_eV": 0.0, "states_at_fermi_level_with_spin_orbit_per_eV_per_atom": 0.22, "dimensions_of_bonding": 3, "is_polar": false, "nearest_neighbours_Å": {"Au–Bi": 2.81, "La–Au": 3.27, "K–Bi": 3.64}, "neighbours": {"K": "6 Bi at 3.64 Å and 6 Au at 3.99 Å", "La": "6 Au at 3.27 Å and 6 Bi at 3.56 Å", "Au": "3 Bi at 2.81 Å, 3 La at 3.27 Å and 3 K at 3.99 Å", "Bi": "3 Au at 2.81 Å, 3 La at 3.56 Å and 3 K at 3.64 Å"}, "lowest_mixture_of_other_formulas": [{"formula": "La3Au3Bi4", "space_group": "I-43d", "share_of_atoms": 0.556, "formation_energy_eV_per_atom": -0.946, "structure_is_from": "the Materials Project"}, {"formula": "K3Au3Bi2", "space_group": "R-3m", "share_of_atoms": 0.444, "formation_energy_eV_per_atom": -0.408, "structure_is_by_analogy": true}], "energy_above_that_mixture_meV_per_atom": 11}, "notes_on_the_results": {"notes": ["The values with spin–orbit coupling rest on a further run, with no atom moved. All the others leave it out. In our tests on six compounds, our DFT code and VASP differed by 0.01 eV per atom on average in the coupling's effect on the formation energy. The coupling's change in the states at the Fermi level is only rough, above all near a band's edge, since its tetrahedra aren't corrected for the bands' curvature.", "The formation energy is relative to bcc K, double hcp La, fcc Au and rhombohedral Bi.", "No lower state came from starting with parallel spins.", "It has no gap, as the valence and conduction bands overlap, by at least 0.53 eV.", "With spin–orbit coupling it has no gap, as the valence and conduction bands overlap by at least 0.41 eV. Without it there is none, as they overlap by at least 0.53 eV. The two overlaps come from different k-points, so a change in them needn't all be the coupling's."], "on_the_method": {"known_error": "On compounds with a large volume per atom in our tests, it missed measured formation enthalpies by 0.06 eV per atom and volumes by 1.7% on average. Its competing phases and elements may have used any of our builds. Put on one zero, their energies agreed within 0.13 meV per atom in nine of ten, but about one magnetic run in fifty ended in another state."}}, "run_times": {"relaxation_and_ground_state": ["The learned potential PET-MAD, first guess at the structure, which DFT may not use (6 atoms): 9 s on 4 vCPUs (AMD EPYC).", "Our DFT code, r²SCAN+rVV10 single point, 5 runs (6 atoms): from 11 s (243 k-points, light settings) to 29 s (243 k-points, spin-polarised, light settings) on 4 vCPUs (Intel Xeon), summing to 1.9 min.", "Our DFT code, r²SCAN+rVV10 relaxation (6 atoms, 243 k-points, 6 steps): 11 s on 16 vCPUs (Intel Xeon).", "Our DFT code, r²SCAN+rVV10 single point with band energies, 2 runs (6 atoms, 320 k-points): 9 s (bands at 153 k-points) and 12 s (bands at 501 k-points) on 16 vCPUs (Intel Xeon).", "Our DFT code, r²SCAN+rVV10 single point with band energies, 2 runs (6 atoms, 320 k-points): 18 s (bands at 15 k-points) and 21 s (bands at 32 k-points) on 4 vCPUs (Intel Xeon).", "Our DFT code, r²SCAN+rVV10 single point with density of states (6 atoms, 144 k-points, 1,152-point k-mesh for the density of states): 6 s on 16 vCPUs (AMD EPYC).", "Our DFT code, r²SCAN+rVV10+SOC single point with density of states (6 atoms, 144 k-points, 1,152-point k-mesh for the density of states): 11 s on 16 vCPUs (AMD EPYC).", "Our DFT code, r²SCAN+rVV10+SOC single point with band energies (6 atoms, 144 k-points, bands at 11 k-points): 8 s on 16 vCPUs (Intel Xeon).", "Together these used 26 vCPU-minutes."]}}